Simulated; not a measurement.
{"material": "Mo₃Ga on InGaP₂(001)", "family": "metallic compounds on III–V and II–VI semiconductors", "design": {"semiconductor": "InGaP2", "face": "(001)", "contact": "Mo3Ga"}, "name": "Mo₃Ga on InGaP₂(001)", "semiconductor": "InGaP2", "semiconductor_face": "(001)", "contact": "Mo3Ga", "contact_structure": "relaxed from COD 4003990", "contact_space_group": "Pm-3n", "spin": "none, so any magnetic order is left out", "terminating_element": null, "segregated_element": null, "method": "Periodic cells of alternating semiconductor and contact, each with two interfaces and its own orientation of the contact, which takes the strain. The learned potential PET-MAD chose each cell's endings and arrangement. Our DFT code then relaxed all but the semiconductor's middle in r²SCAN (PAW, 480 eV). A barrier joins r²SCAN's Fermi level to the bulk's HSE06 band edges through the electrostatic potential in that middle, with spin–orbit coupling in the valence edge. It and the interface energy are means of the cell's two interfaces. The interface energy is against the bulk semiconductor and the strained contact, whose strain energy is the learned potential's, at the chemical potentials given, which are in the middle of any range that is left free, and against the pure element for any added atoms. That with no reservoir has each cell at the potentials that favour it least, of those that the two crystals allow with the difference between the two mixed elements held as given. A relaxation has settled once its forces are under 0.12 eV/Å and the next step promises under 0.03 eV, or once they are under 0.35 eV/Å and two steps have gained under 0.03 eV.", "check_against_measurements": {"summary": "This method failed its comparison with measurements on such contacts. Against 47 published barriers of cleanly laid contacts on III–V crystals, nearly all pure metals and two on an antimony-covered face, it was 0.30 eV off (root mean square), and 0.19 eV too low on average. The difference between two contacts on one crystal was 0.22 eV off, which is worse than the 0.17 eV of predicting none, though the difference between two semiconductors under one metal did beat that. These compounds, the ordered alloys and interface energies are unchecked. So these values are this method's, and aren't known to be a real contact's.", "properties": {}}, "notes": ["with one cell, the barrier is that of the arrangement found, and another search could give a different one", "every interface is clean and at 0 K; the search lets the outer 3 to 4 Å of each crystal mix, which for a reactive metal can take up most or all of the contact, as that may be only 11 Å thick", "the search is short and can miss the lowest arrangement, and the barriers have no image lowering or band bending", "the k-mesh is shifted to leave out the zone's centre, so states at a band's very edge aren't sampled; a negative barrier means that the Fermi level lies in the band, and its size is rough", "VASP supplied the band edges' small steps from the k-mesh to the true extrema, and the spin–orbit shift", "the two mixed elements' chemical potentials differ as the energies of formation of InP and GaP do, or as nearly as the contact allows", "InGaP₂ is an ordered crystal, which stands for the alloy with equal parts"], "caution": "Some of these results are doubtful; see the notes after them.", "electron_barrier_eV": 0.8, "hole_barrier_eV": 0.93, "hse06_band_gap_eV": 1.73, "interface_energy_J_per_m2": 0.71, "interface_energy_with_no_reservoir_J_per_m2": 0.9, "values_are": "means over the cells", "cells_without_a_result": 0, "barrier_standard_error_eV": 0.14, "barrier_standard_error_is": "from the 0.14 eV by which such a contact's cells usually scatter", "chemical_potentials_against_the_elements_eV": {"In": -0.23, "Ga": -0.53, "P": -0.47, "Mo": -0.08}, "cells": [{"contact_face": "(110)", "contact_strains_percent": [-0.8, -6.4], "area_angstrom2": 96.1, "formula": "Ga42In25Mo72P53", "electron_barrier_eV": 0.8, "hole_barrier_eV": 0.93, "interface_energy_J_per_m2": 0.71, "k_mesh": [4, 2, 1], "largest_force_eV_per_angstrom": 0.103, "relaxation_settled": true, "thickest_mixed_layer_angstrom": 0.0, "contact_atoms": 90, "contact_atoms_over_3.6_angstrom_from_the_semiconductors": 54, "structure_from_the_learned_potential": {"lattice_angstrom": [[8.004, 0.0, 0.0], [0.0, 12.006, 0.0], [1.21, -2.345, 38.075]], "species": ["Ga", "Ga", "Ga", "Ga", "Ga", "Ga", "Mo", "Mo", "Mo", "Mo", "Mo", "Mo", "Mo", "Mo", "Mo", "Mo", "Mo", "Mo", "Mo", "Mo", "Mo", "Mo", "Mo", "Mo", "P", "P", "P", "P", "P", "P", "In", "In", "In", "In", "In", "In", "P", "P", "P", "P", "P", "P", "Ga", "Ga", "Ga", "Ga", "Ga", "Ga", "P", "P", "P", "P", "P", "P", "In", "In", "In", "In", "In", "In", "P", "P", "P", "P", "P", "P", "Ga", "Ga", "Ga", "Ga", "Ga", "Ga", "P", "P", "P", "P", "P", "P", "In", "In", "In", "In", "In", "In", "P", "P", "P", "P", "P", "P", "Ga", "Ga", "Ga", "Ga", "Ga", "Ga", "P", "P", "P", "P", "P", "P", "In", "In", "In", "In", "In", "In", "P", "P", "P", "P", "P", "P", "Ga", "Ga", "Ga", "Ga", "Ga", "In", "Ga", "P", "P", "P", "P", "P", "Mo", "Mo", "Mo", "Mo", "Mo", "Mo", "Mo", "Mo", "Mo", "Mo", "Mo", "Mo", "Mo", "Mo", "Mo", "Mo", "Mo", "Mo", "Ga", "Ga", "Ga", "Ga", "Ga", "Ga", "Mo", "Mo", "Mo", "Mo", "Mo", "Mo", "Mo", "Mo", "Mo", "Mo", "Mo", "Mo", "Mo", "Mo", "Mo", "Mo", "Mo", "Mo", "Ga", "Ga", "Ga", "Ga", "Ga", "Ga", "Mo", "Mo", "Mo", "Mo", "Mo", "Mo", "Mo", "Mo", "Mo", "Mo", "Mo", "Mo", "Mo", "Mo", "Mo", "Mo", "Mo", "Mo"], "cartesian_positions_angstrom": [[1.976, 10.331, -15.394], [3.273, 2.333, -15.366], [5.943, 10.318, -15.394], [7.301, 2.323, -15.357], [4.643, 6.313, -15.364], [0.62, 6.325, -15.356], [3.912, 11.807, -14.461], [1.329, 0.841, -14.466], [4.002, 8.84, -14.463], [6.585, 7.798, -14.459], [1.236, 3.806, -14.43], [6.681, 4.845, -14.429], [6.607, 0.301, -13.641], [7.963, 10.325, -13.646], [5.269, 2.303, -13.602], [1.317, 8.338, -13.642], [3.96, 4.318, -13.577], [2.65, 6.34, -13.593], [5.434, 9.928, -12.588], [2.482, 10.72, -12.567], [2.691, 1.872, -12.548], [8.173, 5.963, -12.534], [7.743, 2.676, -12.529], [5.234, 6.777, -12.526], [7.286, 8.291, -12.146], [0.642, 0.349, -12.144], [4.55, 0.24, -12.073], [6.0, 4.413, -12.095], [1.907, 4.194, -12.082], [3.371, 8.392, -12.072], [1.799, 6.288, -10.108], [6.206, 2.038, -10.148], [5.934, 10.023, -9.891], [5.862, 6.326, -9.851], [2.05, 10.19, -9.896], [2.154, 1.94, -9.845], [-0.106, 6.008, -8.351], [3.793, 6.005, -8.415], [4.23, 2.023, -8.392], [7.997, 9.988, -8.37], [0.1, 1.974, -8.351], [3.988, 9.998, -8.247], [0.074, -0.008, -7.02], [-0.009, 3.989, -7.035], [-0.064, 7.99, -7.016], [4.108, 12.032, -7.008], [3.994, 4.011, -7.06], [3.912, 7.973, -7.004], [6.087, 0.001, -5.704], [5.99, 4.01, -5.734], [5.941, 7.995, -5.722], [2.077, 12.015, -5.726], [2.0, 3.997, -5.734], [1.93, 8.001, -5.704], [6.003, 10.005, -4.164], [6.003, 2.001, -4.164], [6.003, 6.003, -4.164], [2.001, 10.005, -4.164], [2.001, 2.001, -4.164], [2.001, 6.003, -4.164], [8.004, 10.005, -2.616], [0.0, 2.001, -2.616], [0.0, 6.003, -2.616], [4.002, 10.005, -2.616], [4.002, 2.001, -2.616], [4.002, 6.003, -2.616], [0.0, 0.0, -1.308], [0.0, 4.002, -1.308], [0.0, 8.004, -1.308], [4.002, 12.006, -1.308], [4.002, 4.002, -1.308], [4.002, 8.004, -1.308], [6.003, 0.0, 0.0], [6.003, 4.002, 0.0], [6.003, 8.004, 0.0], [2.001, 12.006, 0.0], [2.001, 4.002, 0.0], [2.001, 8.004, 0.0], [6.003, 10.005, 1.549], [6.003, 2.001, 1.549], [6.003, 6.003, 1.549], [2.001, 10.005, 1.549], [2.001, 2.001, 1.549], [2.001, 6.003, 1.549], [8.004, 10.005, 3.098], [0.0, 2.001, 3.098], [0.0, 6.003, 3.098], [4.002, 10.005, 3.098], [4.002, 2.001, 3.098], [4.002, 6.003, 3.098], [0.0, 0.0, 4.406], [0.0, 4.002, 4.406], [0.0, 8.004, 4.406], [4.002, 12.006, 4.406], [4.002, 4.002, 4.406], [4.002, 8.004, 4.406], [5.992, 0.007, 5.741], [6.014, 4.005, 5.726], [5.997, 7.984, 5.715], [2.008, 11.989, 5.681], [1.993, 3.998, 5.709], [2.009, 8.007, 5.705], [2.001, 1.967, 7.222], [2.045, 10.018, 7.253], [2.001, 6.009, 7.251], [5.931, 9.98, 7.27], [6.027, 6.001, 7.299], [6.001, 2.024, 7.305], [8.001, 9.958, 8.732], [4.004, 5.988, 8.817], [3.956, 2.033, 8.824], [0.029, 6.039, 8.868], [0.029, 1.842, 8.858], [3.974, 9.994, 8.937], [0.037, 8.051, 10.161], [0.014, 11.835, 10.176], [3.522, 7.912, 10.175], [4.285, 0.076, 10.18], [3.737, 4.017, 10.212], [0.631, 3.944, 10.352], [7.068, 1.929, 11.965], [5.916, 10.033, 12.262], [1.776, 9.935, 12.278], [4.464, 5.978, 12.29], [3.212, 1.983, 12.303], [0.565, 6.091, 12.33], [2.366, 4.338, 12.582], [2.648, 7.628, 12.608], [5.01, 0.329, 12.642], [7.713, 8.374, 12.685], [5.195, 3.638, 12.68], [7.99, 11.554, 12.722], [7.832, 3.967, 13.683], [5.176, 7.999, 13.755], [1.16, 1.965, 13.751], [3.835, 9.982, 13.768], [6.504, 5.988, 13.762], [2.499, 11.977, 13.773], [6.47, 1.473, 14.547], [3.893, 2.513, 14.584], [3.762, 5.476, 14.588], [1.123, 9.449, 14.617], [6.543, 10.503, 14.618], [1.226, 6.5, 14.621], [5.827, 3.99, 15.477], [1.837, 3.969, 15.489], [4.522, -0.009, 15.51], [3.161, 7.988, 15.518], [0.482, 11.986, 15.511], [7.18, 7.977, 15.53], [5.161, 6.469, 16.38], [7.826, 2.478, 16.362], [2.505, 10.483, 16.397], [5.162, 9.489, 16.398], [7.832, 5.474, 16.379], [2.493, 1.482, 16.388], [2.496, 5.972, 17.308], [5.172, 1.982, 17.296], [7.838, 9.981, 17.314], [3.832, 3.976, 17.308], [6.502, 11.986, 17.319], [1.166, 7.978, 17.331], [6.496, 7.482, 18.191], [1.158, 3.481, 18.184], [3.833, 11.497, 18.197], [3.835, 8.474, 18.198], [6.497, 4.467, 18.193], [1.167, 0.478, 18.194], [0.494, 5.973, 19.101], [3.166, 1.981, 19.107], [5.835, 9.986, 19.105], [4.498, 5.974, 19.103], [7.17, 1.98, 19.11], [1.835, 9.987, 19.108], [2.498, 4.466, 20.014], [5.169, 0.477, 20.025], [7.835, 8.473, 20.01], [2.494, 7.481, 20.013], [5.164, 3.48, 20.022], [7.831, 11.494, 20.021], [7.838, 3.974, 20.899], [2.497, 11.982, 20.898], [5.167, 7.977, 20.883], [1.165, 1.976, 20.923], [3.835, 9.984, 20.903], [6.498, 5.971, 20.903], [3.835, 5.474, 21.82], [6.503, 1.483, 21.843], [1.156, 9.486, 21.81], [1.172, 6.471, 21.812], [3.83, 2.474, 21.842], [6.498, 10.484, 21.824]]}, "structure_relaxed_in_r2scan": {"lattice_angstrom": [[8.004, 0.0, 0.0], [0.0, 12.006, 0.0], [1.186, -2.407, 38.224]], "species": ["Ga", "Ga", "Ga", "Ga", "Ga", "Ga", "Mo", "Mo", "Mo", "Mo", "Mo", "Mo", "Mo", "Mo", "Mo", "Mo", "Mo", "Mo", "Mo", "Mo", "Mo", "Mo", "Mo", "Mo", "P", "P", "P", "P", "P", "P", "In", "In", "In", "In", "In", "In", "P", "P", "P", "P", "P", "P", "Ga", "Ga", "Ga", "Ga", "Ga", "Ga", "P", "P", "P", "P", "P", "P", "In", "In", "In", "In", "In", "In", "P", "P", "P", "P", "P", "P", "Ga", "Ga", "Ga", "Ga", "Ga", "Ga", "P", "P", "P", "P", "P", "P", "In", "In", "In", "In", "In", "In", "P", "P", "P", "P", "P", "P", "Ga", "Ga", "Ga", "Ga", "Ga", "Ga", "P", "P", "P", "P", "P", "P", "In", "In", "In", "In", "In", "In", "P", "P", "P", "P", "P", "P", "Ga", "Ga", "Ga", "Ga", "Ga", "In", "Ga", "P", "P", "P", "P", "P", "Mo", "Mo", "Mo", "Mo", "Mo", "Mo", "Mo", "Mo", "Mo", "Mo", "Mo", "Mo", "Mo", "Mo", "Mo", "Mo", "Mo", "Mo", "Ga", "Ga", "Ga", "Ga", "Ga", "Ga", "Mo", "Mo", "Mo", "Mo", "Mo", "Mo", "Mo", "Mo", "Mo", "Mo", "Mo", "Mo", "Mo", "Mo", "Mo", "Mo", "Mo", "Mo", "Ga", "Ga", "Ga", "Ga", "Ga", "Ga", "Mo", "Mo", "Mo", "Mo", "Mo", "Mo", "Mo", "Mo", "Mo", "Mo", "Mo", "Mo", "Mo", "Mo", "Mo", "Mo", "Mo", "Mo"], "cartesian_positions_angstrom": [[1.97, 10.412, -15.492], [3.284, 2.402, -15.464], [5.946, 10.382, -15.493], [7.3, 2.413, -15.458], [4.63, 6.388, -15.463], [0.618, 6.379, -15.459], [3.912, 11.883, -14.553], [1.334, 0.921, -14.547], [4.002, 8.916, -14.547], [6.577, 7.865, -14.545], [1.245, 3.884, -14.508], [6.672, 4.916, -14.496], [6.602, 0.386, -13.733], [7.961, 10.397, -13.716], [5.268, 2.385, -13.664], [1.32, 8.404, -13.739], [3.959, 4.397, -13.667], [2.652, 6.404, -13.661], [5.484, 10.057, -12.622], [2.441, 10.744, -12.604], [2.698, 1.987, -12.589], [8.264, 6.121, -12.586], [7.66, 2.675, -12.574], [5.225, 6.807, -12.556], [7.265, 8.362, -12.269], [0.665, 0.426, -12.262], [4.493, 0.298, -12.218], [6.021, 4.48, -12.184], [1.887, 4.282, -12.185], [3.412, 8.476, -12.209], [1.632, 6.229, -10.032], [6.374, 2.206, -10.054], [5.942, 9.997, -9.906], [5.773, 6.322, -9.871], [2.083, 10.238, -9.907], [2.232, 1.99, -9.883], [-0.226, 5.953, -8.296], [3.715, 5.97, -8.418], [4.298, 2.009, -8.404], [8.018, 9.961, -8.392], [0.213, 1.969, -8.288], [4.003, 9.968, -8.251], [0.098, -0.046, -7.023], [-0.008, 3.968, -6.981], [-0.091, 7.97, -7.022], [4.13, 12.015, -7.026], [3.994, 3.99, -7.068], [3.887, 7.939, -7.015], [6.103, -0.006, -5.709], [5.977, 4.0, -5.712], [5.915, 7.994, -5.719], [2.101, 12.004, -5.725], [2.012, 3.996, -5.714], [1.908, 7.996, -5.706], [6.003, 10.005, -4.164], [6.003, 2.001, -4.164], [6.003, 6.003, -4.164], [2.001, 10.005, -4.164], [2.001, 2.001, -4.164], [2.001, 6.003, -4.164], [8.004, 10.005, -2.616], [0.0, 2.001, -2.616], [0.0, 6.003, -2.616], [4.002, 10.005, -2.616], [4.002, 2.001, -2.616], [4.002, 6.003, -2.616], [0.0, 0.0, -1.308], [0.0, 4.002, -1.308], [0.0, 8.004, -1.308], [4.002, 12.006, -1.308], [4.002, 4.002, -1.308], [4.002, 8.004, -1.308], [6.003, 0.0, 0.0], [6.003, 4.002, 0.0], [6.003, 8.004, 0.0], [2.001, 12.006, 0.0], [2.001, 4.002, 0.0], [2.001, 8.004, 0.0], [6.003, 10.005, 1.549], [6.003, 2.001, 1.549], [6.003, 6.003, 1.549], [2.001, 10.005, 1.549], [2.001, 2.001, 1.549], [2.001, 6.003, 1.549], [8.004, 10.005, 3.098], [0.0, 2.001, 3.098], [0.0, 6.003, 3.098], [4.002, 10.005, 3.098], [4.002, 2.001, 3.098], [4.002, 6.003, 3.098], [0.0, 0.0, 4.406], [0.0, 4.002, 4.406], [0.0, 8.004, 4.406], [4.002, 12.006, 4.406], [4.002, 4.002, 4.406], [4.002, 8.004, 4.406], [5.999, -0.001, 5.728], [6.017, 4.007, 5.722], [5.997, 7.988, 5.71], [2.009, 11.98, 5.682], [1.993, 3.999, 5.71], [2.011, 8.009, 5.712], [2.003, 1.96, 7.209], [2.052, 10.016, 7.264], [2.006, 6.006, 7.255], [5.928, 9.978, 7.259], [6.028, 6.004, 7.289], [6.033, 2.014, 7.281], [7.992, 10.022, 8.724], [4.016, 5.918, 8.819], [3.982, 1.977, 8.764], [0.026, 6.076, 8.855], [0.057, 1.911, 8.847], [3.986, 9.956, 8.937], [-0.038, 8.105, 10.133], [-0.003, 11.913, 10.169], [3.468, 7.848, 10.124], [4.358, 0.06, 10.136], [4.215, 3.906, 10.196], [0.769, 3.989, 10.274], [7.028, 1.915, 11.984], [5.924, 10.064, 12.322], [1.729, 9.919, 12.328], [4.401, 5.985, 12.343], [3.204, 2.026, 12.338], [0.604, 6.123, 12.363], [2.296, 4.337, 12.639], [2.654, 7.658, 12.607], [4.978, 0.331, 12.628], [7.667, 8.355, 12.679], [5.177, 3.694, 12.619], [8.004, 11.574, 12.723], [7.782, 3.971, 13.638], [5.155, 8.012, 13.776], [1.118, 1.98, 13.768], [3.807, 9.994, 13.789], [6.486, 5.999, 13.772], [2.47, 11.985, 13.779], [6.419, 1.471, 14.573], [3.867, 2.531, 14.602], [3.759, 5.491, 14.62], [1.102, 9.462, 14.635], [6.518, 10.509, 14.641], [1.196, 6.51, 14.64], [5.814, 3.987, 15.517], [1.8, 3.996, 15.511], [4.485, 0.003, 15.557], [3.139, 7.986, 15.564], [0.456, 11.988, 15.551], [7.155, 7.996, 15.57], [5.151, 6.475, 16.45], [7.813, 2.491, 16.408], [2.484, 10.487, 16.45], [5.134, 9.499, 16.458], [7.805, 5.492, 16.446], [2.459, 1.503, 16.426], [2.472, 5.983, 17.357], [5.146, 1.991, 17.345], [7.812, 9.994, 17.359], [3.807, 3.987, 17.328], [6.478, 12.001, 17.336], [1.14, 7.988, 17.353], [6.476, 7.499, 18.233], [1.138, 3.491, 18.214], [3.807, 11.509, 18.237], [3.812, 8.485, 18.233], [6.473, 4.473, 18.228], [1.142, 0.482, 18.221], [0.469, 5.98, 19.153], [3.141, 1.99, 19.146], [5.811, 10.0, 19.152], [4.475, 5.986, 19.15], [7.148, 1.99, 19.15], [1.81, 9.996, 19.155], [2.473, 4.473, 20.065], [5.141, 0.485, 20.074], [7.811, 8.482, 20.064], [2.472, 7.495, 20.064], [5.143, 3.495, 20.064], [7.81, 11.507, 20.066], [7.812, 3.982, 20.969], [2.474, 12.0, 20.966], [5.143, 7.989, 20.951], [1.142, 1.989, 20.955], [3.811, 9.998, 20.946], [6.476, 5.983, 20.948], [3.805, 5.488, 21.847], [6.482, 1.497, 21.868], [1.127, 9.501, 21.846], [1.153, 6.48, 21.847], [3.809, 2.48, 21.867], [6.482, 10.496, 21.849]]}}], "notes_on_the_results": {"notes": ["the search could add or remove atoms at the chemical potentials given, as if from a reservoir, and the interface energy includes what that gained; had the two crystals been their only source, with pure elements left over or the alloy's proportions shifted, the same cells would give 0.90 J/m², or less if those elements reacted in turn", "along (001) this ordered alloy is a stack of pure planes, and the search tried only three of each face's four endings, so which parent compound's layer meets the contact, and a surplus of up to a plane, may come from that limit or from only a slight preference"]}, "run_times": ["structure search with the learned potential PET-MAD (192 atoms): 1,414 s on 16 vCPUs (AMD EPYC).", "r²SCAN relaxation in our DFT code (192 atoms): 667 s on 16 vCPUs (AMD EPYC).", "r²SCAN single point in our DFT code (192 atoms): 366 s on 60 vCPUs (Intel Xeon)."]}